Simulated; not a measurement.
{"formula": "BaCaMoF7", "space_group": "P2_1/c", "property": "electric field gradients and quadrupole couplings", "method": {"name": "r²SCAN+U (U = 2.7 eV on Mo)", "program": "dft", "known_error": "In our tests on 74 crystals, none a known magnet or with a U, 83 quadrupole couplings lay typically 10% from the measured ones, but small ones can be far off, and in four salts with nearly degenerate d orbitals Fe's Mössbauer splittings were mostly 1.6 to 3 times too large."}, "notes": ["The gradients are for atoms at rest. Vzz is the tensor's principal value of largest size. A coupling is the size of eQVzz/h, for the isotope's tabulated quadrupole moment Q (Stone, IAEA, INDC(NDS)-0833, 2021). A site's number counts its element's sites in the structure's order.", "The gradients are those of the magnetic state, whose order, uneven filling of the orbitals or slight distortion can give a site a gradient or an asymmetry that the structure's symmetry forbids. Where it makes a site's atoms differ, the largest is given. An NQR line leaves out the hyperfine field of that order, which would split it.", "The remaining notes are on the crystal's structure and ground state.", "The gap in r²SCAN+U may be too narrow, but a U on Mo or W can also open a gap in a crystal that is really a metal.", "r²SCAN+U can choose the wrong magnetic order, or give one to a crystal that really has none."], "caution": "The crystal's structure or ground state is in some doubt; see the notes after the results.", "structure": {"cell": {"a": 5.709, "b": 10.951, "c": 9.654, "beta": 90.92}, "sites": [["Ba", "4e", 0.2264, 0.1512, 0.4772], ["Ca", "4e", 0.198, 0.5724, 0.3594], ["Mo", "4e", 0.3063, 0.6558, 0.704], ["F", "4e", 0.0053, 0.7432, 0.7758], ["F", "4e", 0.086, 0.5177, 0.1476], ["F", "4e", 0.1581, -0.008, 0.102], ["F", "4e", 0.2137, 0.7361, 0.519], ["F", "4e", 0.3869, 0.1067, 0.8908], ["F", "4e", 0.4139, 0.5577, 0.8746], ["F", "4e", 0.4891, 0.6928, 0.275]], "relaxed_in": "r²SCAN+U (U = 2.7 eV on Mo)", "starting_structure": "a calculated one from the Materials Project"}, "values": {"sites": {"Ba": {"Vzz_1e21_V_per_m2": 5.32, "asymmetry": 0.69, "Vzz_axis": "at 64° to its shortest bond (to F)", "isotope": "137Ba", "quadrupole_coupling_size_MHz": 30.4, "highest_NQR_line_MHz": 16.3}, "Ca": {"Vzz_1e21_V_per_m2": 1.79, "asymmetry": 0.67, "isotope": "43Ca", "quadrupole_coupling_size_MHz": 1.76, "highest_NQR_line_MHz": 0.36}, "Mo": {"Vzz_1e21_V_per_m2": -3.0, "asymmetry": 0.69, "isotope": "95Mo", "quadrupole_coupling_size_MHz": 1.6, "highest_NQR_line_MHz": 0.445}, "F1": {"Vzz_1e21_V_per_m2": 6.79, "asymmetry": 0.19}, "F2": {"Vzz_1e21_V_per_m2": -1.67, "asymmetry": 0.69}, "F3": {"Vzz_1e21_V_per_m2": 6.67, "asymmetry": 0.28}, "F4": {"Vzz_1e21_V_per_m2": 5.84, "asymmetry": 0.1}, "F5": {"Vzz_1e21_V_per_m2": 6.58, "asymmetry": 0.45}, "F6": {"Vzz_1e21_V_per_m2": 7.32, "asymmetry": 0.35}, "F7": {"Vzz_1e21_V_per_m2": 6.33, "asymmetry": 0.16}}}, "ground_state": {"method": "r²SCAN+U", "program": "dft", "energy_above_hull_meV_per_atom": 24, "magnetic_order": "ferromagnetic", "kind_of_order_is_decided_in_this_method": false}, "notes_on_the_results": {"notes": ["The remaining notes are on the crystal's structure and ground state.", "The crystal's relaxation moved far from the starting structure.", "The magnetic order is undecided, since the lowest states are too close to rank with confidence."]}, "run_times": {"this_property": ["r²SCAN+U single point with electric field gradients (40 atoms, 72 k-points, spin-polarised): 89 s on 16 vCPUs (Intel Xeon)."]}}